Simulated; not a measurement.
{"formula": "U2MnCo3Si4", "space_group": "P-4m2", "property": "electric field gradients and quadrupole couplings", "method": {"name": "r²SCAN", "program": "dft", "known_error": "In our tests on 74 crystals, none a known magnet or with a U, 83 quadrupole couplings lay typically 10% from the measured ones, but small ones can be far off, and in four salts with nearly degenerate d orbitals Fe's Mössbauer splittings were mostly 1.6 to 3 times too large."}, "notes": ["The gradients are for atoms at rest. Vzz is the tensor's principal value of largest size. A coupling is the size of eQVzz/h, for the isotope's tabulated quadrupole moment Q (Stone, IAEA, INDC(NDS)-0833, 2021). A site's number counts its element's sites in the structure's order.", "Spin–orbit coupling is left out, which can move the gradients at and beside U. In our tests it moved some heavy elements' by next to nothing, and Bi's in Bi₂Se₃ by over half.", "The remaining notes are on the crystal's structure and ground state.", "r²SCAN puts the magnetic metals Cr, Fe and Co too low in energy beside many of their compounds, so one that has been made can seem unstable, most of all where that element is among its competing phases.", "A partly filled 5f shell has several states in r²SCAN, and a calculation can end in one that is up to 0.1 eV per atom above the lowest, with another gap and another ranking of the magnetic orders. In our tests, r²SCAN's volumes for metals with moments on uranium ran from 4% too small to 7% too large.", "DFT can miss strong correlation in the 5f bands of uranium, so the real states at the Fermi level may be quite different.", "r²SCAN can give a metal moments that are too large, or that the real one lacks, and can choose the wrong order."], "caution": "Some of these results are doubtful; see the notes after them.", "structure": {"cell": {"a": 3.918, "c": 9.66}, "sites": [["U", "2g", 0, 0.5, 0.259], ["Mn", "1a", 0, 0, 0], ["Co", "1b", 0.5, 0.5, 0], ["Co", "2g", 0, 0.5, 0.6246], ["Si", "1c", 0.5, 0.5, 0.5], ["Si", "1d", 0, 0, 0.5], ["Si", "2g", 0, 0.5, 0.8601]], "relaxed_in": "r²SCAN", "starting_structure": "a calculated one from the Alexandria database"}, "values": {"sites": {"U": {"Vzz_1e21_V_per_m2": null}, "Mn": {"Vzz_1e21_V_per_m2": -2.94, "asymmetry": 0.08, "isotope": "55Mn", "quadrupole_coupling_size_MHz": 23.5, "highest_NQR_line_MHz": 7.04}, "Co1": {"Vzz_1e21_V_per_m2": -3.01, "asymmetry": 0.58, "Vzz_axis": "along c", "isotope": "59Co", "quadrupole_coupling_size_MHz": 30.5, "highest_NQR_line_MHz": 6.31}, "Co2": {"Vzz_1e21_V_per_m2": -1.26, "asymmetry": 0.01, "Vzz_axis": "along c (towards a neighbouring Si)", "isotope": "59Co", "quadrupole_coupling_size_MHz": 12.8, "highest_NQR_line_MHz": 2.75}, "Si1": {"Vzz_1e21_V_per_m2": -3.25, "asymmetry": 0.22}, "Si2": {"Vzz_1e21_V_per_m2": -3.38, "asymmetry": 0.05}, "Si3": {"Vzz_1e21_V_per_m2": 1.29, "asymmetry": 0.63}}}, "ground_state": {"method": "r²SCAN", "program": "dft", "energy_above_hull_meV_per_atom": 77, "magnetic_order": "ferrimagnetic", "kind_of_order_is_decided_in_this_method": false}, "notes_on_the_results": {"notes": ["In 10²¹ V/m², Vzz comes out as −24.8 (asymmetry 0.43) at U. That isn't given as a value, since the f shell may be partly filled, and this calculation can't be relied on for which of its orbitals are filled.", "By Löwdin's projections, Co1's d orbitals hold 7.88 electrons, and dxy + dx²−y² − (dxz + dyz)/2 − dz² is −0.09, with z along the axis of Vzz; Co2's d orbitals hold 8.00 electrons, and dxy + dx²−y² − (dxz + dyz)/2 − dz² is −0.06, with z along the axis of Vzz. These counts move charge from anions to cations, so they compare only between sites with like neighbours, and to about 0.03 electron. A positive imbalance makes Vzz more positive, but uneven p orbitals, which aren't counted, often outweigh it.", "At Mn, Si1, Si2 and Si3, a coarser mesh of k-points may change the gradient by up to a quarter, or by 0.04 × 10²¹ V/m² where it is small.", "The gradients are those of the magnetic state, whose order, uneven filling of the orbitals or slight distortion can give a site a gradient or an asymmetry that the structure's symmetry forbids. Where it makes a site's atoms differ, the largest is given. Vzz runs from −1.26 to −1.10 at Co2, from −24.8 to +10.9 at U and from +1.12 to +1.29 at Si3. An NQR line leaves out the hyperfine field of that order, which would split it.", "The remaining notes are on the crystal's structure and ground state.", "The ground state's moments on uranium are the spins alone, without the orbital moments that spin–orbit coupling brings. The real moments on uranium, and their order, may be quite different, and in many such metals they vanish.", "The magnetic order is undecided, since most of the net moment is that of Mn spins, alone or in chains or layers, on which the other spins' couplings largely cancel, and no order was obtained that differs only in that these alternate.", "In its magnetic order, a distortion strains the crystal by up to 0.6% and shifts atoms by up to 0.02 Å, which is averaged out in the structure that is given."]}, "run_times": {"this_property": ["r²SCAN single point with electric field gradients, 2 runs (10 atoms, spin-polarised): 4.5 min (1,300 k-points) and 7.1 min (2,520 k-points) on 16 vCPUs (Intel Xeon).", "r²SCAN single point (10 atoms, 648 k-points, spin-polarised): 67 s on 16 vCPUs (AMD EPYC).", "Together these used 3.4 vCPU-hours."]}}